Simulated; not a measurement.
{"formula": "LaRhGe", "space_group": "P2_1/c", "property": "relaxed structure and formation energy", "method": {"name": "r²SCAN", "program": "dft", "known_error": "On alloys and other crystals with few anions or none in our tests, it missed measured formation enthalpies by 0.05 eV per atom and volumes by 1.5% on average. Its competing phases and elements may have used any of our builds. Put on one zero, their energies agreed within 0.13 meV per atom in nine of ten, but about one magnetic run in fifty ended in another state."}, "notes": ["DFT took every step of the relaxation. No distortion of lower symmetry was looked for, except any that an order of spins or orbitals brings, so the crystal may be unstable against one.", "The hull is built from a list of measured and predicted phases of these elements, in the same method. Most of those were relaxed by a learned potential and then loosely by DFT, which in a few left the potential's cell as it was.", "In our tests the cohesive energies of 22 transition metals missed by 0.4 eV per atom on average, and a compound carries its elements' errors in proportion.", "The states at the Fermi level are averaged over about 0.1 eV.", "The formation energy is relative to double hcp La, fcc Rh and diamond Ge."], "caution": "Some of these results are doubtful; see the notes after them.", "values": {"formation_energy_eV_per_atom": -0.985, "energy_above_hull_meV_per_atom": 0, "cohesive_energy_eV_per_atom": 5.4, "band_gap_eV": 0.0, "states_at_fermi_level_per_eV_per_atom": 0.27, "unenhanced_sommerfeld_coefficient_mJ_per_K2_per_mol_of_atoms": 0.64, "density_g_per_cm3": 7.95, "volume_Å3_per_atom": 21.89, "magnetic_order": "none", "dimensions_of_bonding": 3, "is_polar": false, "nearest_neighbours_Å": {"Rh–Ge": 2.42, "La–Rh": 2.85}, "neighbours": {"La": "5 Rh at 2.85 to 3.73 Å, 7 Ge at 3.31 to 3.58 Å and 4 La (1 at 3.48, 1 at 3.96 and 2 at 4.08 Å) [1 more Rh at 3.91 Å]", "Rh": "3 Ge (1 at 2.42, 1 at 2.46 and 1 at 2.51 Å), 1 Rh at 2.82 Å and 4 La at 2.85 to 3.37 Å", "Ge": "3 Rh (1 at 2.42, 1 at 2.46 and 1 at 2.51 Å), 1 Ge at 3.09 Å and 7 La at 3.31 to 3.58 Å"}, "lowest_mixture_of_other_formulas": [{"formula": "La3Rh4Ge4", "space_group": "Immm", "share_of_atoms": 0.524, "formation_energy_eV_per_atom": -0.993, "structure_is_from": "the Materials Project"}, {"formula": "La4Rh4Ge3", "space_group": "C2/c", "share_of_atoms": 0.393, "formation_energy_eV_per_atom": -0.973, "structure_is_by_analogy": true}, {"formula": "La4Ge3", "space_group": "I-43d", "share_of_atoms": 0.083, "formation_energy_eV_per_atom": -0.974, "structure_is_by_analogy": true}], "energy_above_that_mixture_meV_per_atom": -1}, "structure": {"cell": {"a": 6.136, "b": 6.447, "c": 7.915, "beta": 122.97}, "sites": [["La", "4e", 0.2136, 0.1363, 0.4143], ["Rh", "4e", 0.3601, 0.6055, 0.3146], ["Ge", "4e", 0.2525, 0.6227, 0.5712]], "relaxed_in": "r²SCAN", "before_relaxation": {"source": "a calculated one from the Alexandria database", "space_group": "P2_1/c", "cell": {"a": 6.175, "b": 6.403, "c": 7.885, "beta": 121.95}, "sites": [["La", "4e", 0.216, 0.1378, 0.4127], ["Rh", "4e", 0.3609, 0.5991, 0.3093], ["Ge", "4e", 0.2438, 0.623, 0.565]]}}, "notes_on_the_results": {"notes": ["Started from a learned potential's guess instead, DFT relaxes the crystal into another form, which isn't clearly lower.", "Another structure of this formula, one built by analogy with a form of LaIrGe, in space group I4_1md, lies 22 meV per atom above the crystal.", "The relaxed crystal is itself among the listed phases, one from Alexandria.", "No lower state came from starting with parallel spins.", "It has no gap, as the valence and conduction bands overlap, by at least 0.40 eV."]}, "run_times": {"relaxation_and_ground_state": ["The learned potential PET-MAD, first guess at the structure, which DFT may not use (12 atoms): 17 s on 4 vCPUs (Intel Xeon).", "r²SCAN single point, 9 runs (12 atoms): from 9 s (120 k-points, light settings) to 2.1 min (336 k-points) on 4 vCPUs, summing to 5.2 min.", "r²SCAN single point (12 atoms, 336 k-points): 8 s on 16 vCPUs (AMD EPYC).", "r²SCAN relaxation, 3 runs (12 atoms): from 20 s (60 k-points, 4 steps) to 3.0 min (144 k-points, 9 steps) on 4 vCPUs, summing to 5.8 min.", "r²SCAN single point with band energies (12 atoms, 180 k-points, bands at 267 k-points): 17 s on 16 vCPUs (AMD EPYC).", "r²SCAN single point with band energies, 2 runs (12 atoms, 180 k-points): 21 s (bands at 30 k-points) and 29 s (bands at 56 k-points) on 4 vCPUs (AMD EPYC 9R45).", "Together these used 55 vCPU-minutes."]}}